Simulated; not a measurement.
{"formula": "FeGa3", "space_group": "P4_2/mnm", "property": "an insulator's gap by self-consistent GW, the same whatever the starting functional", "method": {"name": "QSGW, starting from the crystal as relaxed in r²SCAN", "program": "Our DFT code; VASP 6.6.1", "in_general": "Quasiparticle self-consistent GW iterates the levels and orbitals until they reproduce themselves, so it doesn't depend on the starting functional. Its screening lacks the attraction between electrons and holes and is too weak, so its gaps were 0.55 eV wider than measured ones on average over 154 crystals (Großmann and colleagues, 2025). Spin–orbit coupling and phonons, which both narrow gaps, are left out. Our DFT code calculates the first step and VASP the further cycles. Our own scripts extrapolate the first step in plane waves and k-points, add the cycles' change, corrected for their coarse mesh, and interpolate onto denser bands."}, "values": {"band_gap_by_QSGW_in_eV": null, "least_direct_gap_by_QSGW_in_eV": null}, "structure": {"cell": {"a": 6.185, "c": 6.495}, "sites": [["Fe", "4f", 0.157, 0.157, 0], ["Ga", "4c", 0, 0.5, 0], ["Ga", "8j", 0.3447, 0.3447, 0.2637]], "relaxed_in": "r²SCAN", "starting_structure": "a measured one from the Crystallography Open Database"}, "notes_on_the_results": {"notes": ["QSGW: no result. The cycles of GW don't settle. It counts as no value, but in a run on 8 k-points, with no correction, the gap in successive cycles was 0.81, 0.86, 0.78, 0.90, 0.93, 0.83, 0.91, 0.87, 0.84, 0.79, 0.57, −0.02, −0.40 eV.", "Its first step, G₀W₀ from HSE06 by our DFT code, gives a gap of 0.76 eV without spin–orbit coupling, with a numerical error of about ±0.09 eV. If the gap lies between d levels of Fe, it is among the least sure in GW, and two starts can differ by over 0.5 eV. "]}, "run_times": {"this_calculation": ["Our DFT code, G₀W₀@HSE06 quasiparticle energies with their ground state (16 atoms, 32 k-points, 674 bands, 100 eV screening cutoff): 21 min on 16 vCPUs (AMD EPYC).", "Our DFT code, G₀W₀@HSE06 quasiparticle energies with their ground state (16 atoms, 54 k-points, 674 bands, 100 eV screening cutoff): 14 min on 60 vCPUs (AMD EPYC).", "Our DFT code, G₀W₀@r²SCAN quasiparticle energies with their ground state, 2 runs (16 atoms, 2 k-points): 1.7 min (674 bands, 100 eV screening cutoff) and 8.3 min (765 bands, 105 eV screening cutoff) on 4 vCPUs (AMD EPYC).", "Our DFT code, G₀W₀@r²SCAN quasiparticle energies with their ground state, 2 runs (16 atoms, 2 k-points): 1.8 min (1,354 bands, 165 eV screening cutoff) and 7.0 min (2,523 bands, 260 eV screening cutoff) on 16 vCPUs (AMD EPYC).", "Our DFT code, r²SCAN single point with band energies (16 atoms, 5×5×5 k-mesh, bands at 13 k-points): 24 s on 4 vCPUs (Intel Xeon)."]}}